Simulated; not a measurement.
{"formula": "C20H28N4NiO14", "space_group": "P-1", "property": "magnetic ground state among collinear orders", "method": {"name": "r²SCAN+rVV10", "program": "dft", "known_error": "On insulators without a U in our tests, it told rightly whether a magnet has a net moment or is an antiferromagnet in 124 of 135, missed measured ordered moments by 0.4 μB on average, and gave an order to 9 of 22 that really have none. Its competing phases and elements may have used any of our builds. Put on one zero, their energies agreed within 0.13 meV per atom in nine of ten, but about one magnetic run in fifty ended in another state."}, "notes": ["The moments are spins alone, and a site's is that within a sphere whose radius is about 0.4 of its atom's shortest bond.", "A label such as O2 counts that element's sites, in the structure's order.", "Without a U, the gap in r²SCAN+rVV10 of a compound with moments on an open d shell can be several times too narrow."], "caution": "Some of these results are doubtful; see the notes after them.", "structure": {"cell": {"a": 7.003, "b": 9.157, "c": 10.55, "alpha": 114.84, "beta": 106.99, "gamma": 93.77}, "sites": [["N", "2i", 0.1223, 0.5096, 0.2277], ["N", "2i", 0.2655, 1.0039, 0.5168], ["H", "2i", 0.0625, 0.9101, 0.7702], ["H", "2i", 0.0653, 0.4629, 0.3895], ["H", "2i", 0.1057, 0.3868, 0.159], ["H", "2i", 0.1423, 0.7604, 0.5719], ["H", "2i", 0.1645, 0.1944, 0.2933], ["H", "2i", 0.185, 0.5714, 0.074], ["H", "2i", 0.2636, 0.0435, 0.6224], ["H", "2i", 0.2619, 0.8705, 0.2366], ["H", "2i", 0.2415, 0.3449, 0.746], ["H", "2i", 0.3202, 0.0853, 0.4869], ["H", "2i", 0.3238, 0.8775, 0.9841], ["H", "2i", 0.3932, 0.0482, 0.1203], ["H", "2i", 0.3906, 0.3598, 0.5244], ["H", "2i", 0.4824, 0.3074, 0.4007], ["Ni", "1a", 0, 0, 0], ["C", "2i", 0.1073, 0.5601, 0.3638], ["C", "2i", 0.147, 0.7237, 0.4612], ["C", "2i", 0.1763, 0.621, 0.1844], ["C", "2i", 0.2114, 0.8438, 0.4216], ["C", "2i", 0.2195, 0.786, 0.2762], ["C", "2i", 0.2383, 0.1914, 0.9108], ["C", "2i", 0.3565, 0.4127, 0.857], ["C", "2i", 0.3839, 0.3465, 0.9564], ["C", "2i", 0.4298, 0.6407, 0.7932], ["C", "2i", 0.4695, 0.5667, 0.8993], ["O", "2i", 0.0286, 0.1638, 0.2143], ["O", "2i", 0.1447, 0.1993, 0.9992], ["O", "2i", 0.2117, 0.0693, 0.7888], ["O", "2i", 0.2843, 0.948, 0.0692], ["O", "2i", 0.3877, 0.2624, 0.4345], ["O", "2i", 0.4069, 0.5509, 0.6591], ["O", "2i", 0.4204, 0.7905, 0.846]], "relaxed_in": "r²SCAN+rVV10", "starting_structure": "a measured one from the Crystallography Open Database"}, "values": {"magnetic_order": "ferromagnetic", "kind_of_order_is_decided_in_this_method": false, "net_moment_μB_per_formula_unit": 2.0, "magnetisation_T": 0.041, "site_moments_μB": {"Ni": 1.68, "O2": 0.03}, "list_of_orders": [{"order": "spins opposed in all of the Ni–Ni pairs at 7.00 Å, none at 9.16 Å and all at 10.55 Å", "energy_meV_per_magnetic_atom": -0.5}, {"order": "spins opposed in all of the Ni–Ni pairs at 7.00 Å, none at 9.16 Å and none at 10.55 Å", "energy_meV_per_magnetic_atom": -0.5}, {"order": "spins opposed in none of the Ni–Ni pairs at 7.00 Å, all at 9.16 Å and all at 10.55 Å", "energy_meV_per_magnetic_atom": -0.3}, {"order": "spins opposed in none of the Ni–Ni pairs at 7.00 Å, all at 9.16 Å and none at 10.55 Å", "energy_meV_per_magnetic_atom": -0.3}, {"order": "parallel spins", "energy_meV_per_magnetic_atom": 0}]}, "ground_state": {"method": "r²SCAN+rVV10", "program": "dft", "energy_above_hull_meV_per_atom": 121}, "notes_on_the_results": {"notes": ["By their coarse meshes of k-points, the list's energies can be several meV off.", "Its volume ends 5% smaller than in the measured structure from which it began. The calculation leaves out thermal and zero-point expansion.", "The magnetic order is undecided, since the lowest states are too close to rank with confidence. One of them has opposed spins and no net moment, and the values are for another. The spins lie 7.0 Å or more apart and hardly couple, so they would be paramagnetic at all but the lowest temperatures.", "No state is clearly lower than this one, of those found from nine collinear starts. The list's distances and energies, per Ni, are from rougher runs with fewer k-points, on the structure relaxed from parallel spins. With the full k-points, and relaxed only where that promised a gain, the best other state lies 0.2 meV per Ni lower. That is so slight that parallel spins are shown by convention. The gap depends on the order: in r²SCAN+rVV10 and on the same k-points, another state, with opposed spins and no net moment, has a gap that is 0.08 eV wider. The list leaves out further states, from 0.0 up.", "Removing the spin costs 2.0 eV with no atom moved, so that wasn't relaxed."]}}